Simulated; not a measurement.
{"formula": "MnTiO3", "space_group": "P-1", "property": "altermagnetism and spin splitting", "method": {"name": "r²SCAN+U (U = 1.7 eV on Mn and 1.4 eV on Ti)", "program": "dft", "known_error": "Its classing of a given order agreed with a second analysis for all 137 antiferromagnets in our tests, so it is as sure as the calculated order and structure."}, "notes": ["The remaining notes are on the crystal's structure and ground state.", "In our tests on oxides of divalent Mn or Ni, the gap in r²SCAN with a U was mostly too narrow, by up to 1.8 eV.", "r²SCAN+U can choose the wrong magnetic order, or give one to a crystal that really has none."], "caution": "The crystal's structure or ground state is in some doubt; see the notes after the results.", "structure": {"cell": {"a": 3.028, "b": 6.004, "c": 6.659, "alpha": 106.6, "beta": 90.33, "gamma": 104.31}, "sites": [["Mn", "2i", 0.1348, 0.2798, 0.3271], ["Ti", "2i", 0.3533, 0.7069, 0.1827], ["O", "2i", 0.0479, 0.0923, 0.8083], ["O", "2i", 0.282, 0.5692, 0.8673], ["O", "2i", 0.3491, 0.693, 0.4552]], "relaxed_in": "r²SCAN+U (U = 1.7 eV on Mn and 1.4 eV on Ti)", "starting_structure": "a calculated one from the Alexandria database"}, "values": {"is_altermagnet": false, "largest_spin_moment_within_a_sphere_μB": 4.1}, "measured": ["Measured on TiMnO3 (R-3): ordered moment 4.55 μB (powder, for Mn, 4.2 K, neutron diffraction).", "Measured on MnTiO3 (trigonal, R-3): ordered moment 4.55 μB (for Mn, 4.2 K).", "Measured on MnTiO3 (I, R-3): ordered moment 4.55 μB (for Mn, neutron diffraction)."], "ground_state": {"method": "r²SCAN+U", "program": "dft", "energy_above_hull_meV_per_atom": 61, "magnetic_order": "antiferromagnetic"}, "notes_on_the_results": {"notes": ["In the calculated order, spins are opposed in all of the Mn–Mn pairs at 3.03 Å and in all at 3.25 Å. The real crystal's pattern can be another.", "It isn't an altermagnet, since a translation takes one spin's atoms to the other's, which makes the two spins' bands the same at every k-point. None of the orders that were searched is one.", "The remaining notes are on the crystal's structure and ground state.", "The crystal lies 61 meV per atom above another structure of this formula, a measured one (COD 9007384) in space group R-3."]}}